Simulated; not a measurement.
{"formula": "PbMn5Cl12", "space_group": "C2/m", "property": "relaxed structure and formation energy", "method": {"name": "r²SCAN+U+rVV10 (U = 1.7 eV on Mn)", "program": "our DFT code", "known_error": "On oxides and halides with a U in our tests, it missed measured formation enthalpies by 0.03 eV per atom and volumes by 2% on average. Its competing phases and elements may have used any of our builds. Put on one zero, their energies agreed within 0.13 meV per atom in nine of ten, but about one magnetic run in fifty ended in another state."}, "notes": ["A learned potential took the relaxation's first steps, and DFT finished it. No distortion of lower symmetry was looked for, except any that an order of spins or orbitals brings, so the crystal may be unstable against one.", "The values with spin–orbit coupling rest on a further run, with no atom moved and the spins started along c. All the others leave it out. In our tests on six compounds, our DFT code and VASP differed by 0.01 eV per atom on average in the coupling's effect on the formation energy.", "The hull is built from a list of measured and predicted phases of these elements, in the same method. Most of those were relaxed by a learned potential and then loosely by DFT, which in a few left the potential's cell as it was.", "The energies of the metals with a U, and of O₂, F₂ and Cl₂, each have a shift that is fitted to measured formation enthalpies.", "A label such as Mn1 counts that element's sites, in the structure's order.", "The formation energy is relative to fcc Pb, Mn's fitted energy and Cl₂'s fitted energy.", "Our list of phases has no other structure of this formula, so none was compared.", "In our tests on five chlorides and bromides, the gap in r²SCAN with a U was up to 1.5 eV too narrow.", "With spin–orbit coupling a gap in r²SCAN+U+rVV10 is usually too narrow, so it needn't be nearer the real one than the gap without.", "r²SCAN+U+rVV10 can choose the wrong magnetic order, or give one to a crystal that really has none."], "caution": "Some of these results are doubtful; see the notes after them.", "structure": {"cell": {"a": 6.564, "b": 11.368, "c": 11.807, "beta": 100.68}, "sites": [["Pb", "2a", 0, 0, 0], ["Mn", "2d", 0, 0.5, 0.5], ["Mn", "4g", 0, 0.3333, 0], ["Mn", "4h", 0, 0.1664, 0.5], ["Cl", "4i", 0.1263, 0, 0.3821], ["Cl", "4i", 0.33, 0, 0.8729], ["Cl", "8j", 0.1288, 0.3338, 0.3849], ["Cl", "8j", 0.2286, 0.1862, 0.1271]], "relaxed_in": "r²SCAN+U+rVV10 (U = 1.7 eV on Mn)", "before_relaxation": {"source": "a calculated one from the Alexandria database", "space_group": "C2/m", "cell": {"a": 6.59, "b": 11.434, "c": 12.979, "beta": 90.11}, "sites": [["Pb", "2a", 0, 0, 0], ["Mn", "2d", 0, 0.5, 0.5], ["Mn", "4g", 0, 0.3334, 0], ["Mn", "4h", 0, 0.1665, 0.5], ["Cl", "4i", 0.1644, 0, 0.3961], ["Cl", "4i", 0.3751, 0, 0.8864], ["Cl", "8j", 0.1673, 0.3329, 0.3968], ["Cl", "8j", 0.1879, 0.1876, 0.1135]]}}, "values": {"formation_energy_eV_per_atom": -1.563, "energy_above_hull_meV_per_atom": 31, "band_gap_eV": 3.97, "density_g_per_cm3": 3.48, "volume_Å3_per_atom": 24.05, "magnetic_order": "ferrimagnetic", "kind_of_order_is_decided_in_this_method": false, "net_moment_μB_per_formula_unit": 5.0, "formation_energy_with_spin_orbit_eV_per_atom": -1.546, "band_gap_with_spin_orbit_eV": 3.67, "dimensions_of_bonding": 2, "is_polar": false, "nearest_neighbours_Å": {"Mn–Cl": 2.54, "Pb–Cl": 2.85}, "neighbours": {"Pb": "6 Cl at 2.85 Å [PbCl₆ octahedron, angles 84 to 96°]", "Mn1 and Mn3": "6 Cl at 2.56 to 2.59 Å [MnCl₆ octahedron, angles 84 to 95°]", "Mn2": "6 Cl at 2.54 Å [MnCl₆ octahedron, angles 84 to 98°]", "Cl1 and Cl3": "3 Mn at 2.56 to 2.59 Å", "Cl2 and Cl4": "2 Mn at 2.54 Å (96° apart) and 1 Pb at 2.85 Å"}, "shortest_distances_of_other_pairs_Å": {"Mn–Mn": 3.78, "Pb–Mn": 3.79}, "lowest_mixture_of_other_formulas": [{"formula": "MnCl2", "space_group": "R-3m", "share_of_atoms": 0.833, "formation_energy_eV_per_atom": -1.635, "structure_is_from": "the Materials Project"}, {"formula": "PbCl2", "space_group": "Pnma", "share_of_atoms": 0.167, "formation_energy_eV_per_atom": -1.389, "structure_is_from": "the Materials Project"}], "energy_above_that_mixture_meV_per_atom": 31}, "notes_on_the_results": {"notes": ["Through its 6 Cl, Pb shares edges with 6 Mn. Through their 6 Cl, Mn1 and Mn3 each share edges with 6 Mn. Through its 6 Cl, Mn2 shares edges with 3 Pb and 3 Mn.", "The strongest bonds, judged by their lengths, form layers, and the shortest contact between those is Cl–Cl at 3.64 Å.", "The magnetic order is undecided, since the lowest states are too close to rank with confidence.", "Occupations of the d shells' natural orbitals, out of 1 for each spin, with U = 1.7 eV on Mn: Mn1, majority 1.00 × 5 and minority 0.09 × 2, 0.02 × 3; Mn2, majority 1.00 × 5 and minority 0.10 × 2, 0.03 × 2, 0.02; Mn3, majority 1.00 × 5 and minority 0.09 × 2, 0.02 × 3.", "Whether the band gap is direct is left open, since the calculated cell is nearly 3 copies of a smaller one, whose bands it folds together."]}, "run_times": {"relaxation_and_ground_state": ["The learned potential PET-OMat, first guess at the structure, which DFT may not use (18 atoms): 11 s on 4 vCPUs (AMD EPYC).", "Our DFT code, r²SCAN+U+rVV10 single point, 31 runs (spin-polarised): from 4 s (36 atoms, 8 k-points, light settings) to 18 s (36 atoms, 24 k-points, light settings) on 16 vCPUs, summing to 5.3 min.", "Our DFT code, r²SCAN+U+rVV10 single point, 10 runs (18 atoms, spin-polarised, light settings): from 12 s to 26 s (both of those: 18 k-points) on 4 vCPUs, summing to 2.7 min.", "Our DFT code, r²SCAN+U+rVV10 relaxation, 6 runs (spin-polarised): from 12 s (18 atoms, 24 k-points, 2 steps) to 64 s (36 atoms, 48 k-points, 2 steps) on 16 vCPUs (Intel Xeon), summing to 3.3 min.", "Our DFT code, r²SCAN+U+rVV10 single point with band energies, 4 runs (18 atoms, spin-polarised): from 12 s (18 k-points, bands at 13 k-points) to 62 s (96 k-points, bands at 71 k-points) on 16 vCPUs (Intel Xeon), summing to 2.9 min.", "Our DFT code, r²SCAN+U+rVV10+SOC single point with band energies, 2 runs (18 atoms, 18 k-points): 12 s (with a search for the band edges over many further k-points) and 28 s (bands at 13 k-points) on 16 vCPUs.", "Together these used 3.4 vCPU-hours."]}}